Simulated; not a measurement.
{"formula": "RbSc(SeO3)2", "space_group": "P6_3mc", "property": "relaxed structure and ground state", "method": {"name": "vdW-DF3-opt2", "program": "VASP 6.6.1", "in_general": "The crystal is relaxed with density functional theory in VASP, a plane-wave PAW code, using vdW-DF3-opt2, a nonlocal van der Waals functional, with spin. DFT starts from a learned potential's guess (PET-MAD or PET-OMat) where that lies near the starting structure, and from the starting structure too where the guess goes far. A few collinear magnetic orders are tried wherever a moment survives, and the relaxation keeps the starting symmetry unless such an order lowers it. All this is at 0 K, for perfectly ordered crystals, without zero-point energy, spin–orbit coupling or a Hubbard U. VASP gives the energies, forces and stresses, and our own optimiser moves the atoms and the cell, with the stress corrected for the finite cutoff."}, "values": {"volume_Å3_per_atom": 16.3, "density_g_per_cm3": 3.92, "formation_energy_eV_per_atom": -1.88, "band_gap_eV": 4.12, "least_direct_gap_eV": 4.12, "magnetic_order": "none"}, "structure": {"cell": {"a": 5.652, "c": 11.782}, "sites": [["Rb", "2b", "1/3", "2/3", 0], ["Sc", "2b", "1/3", "2/3", 0.3143], ["Se", "2a", 0, 0, 0.3496], ["Se", "2b", "1/3", "2/3", 0.6504], ["O", "6c", 0.1569, 0.8431, 0.4182], ["O", "6c", 0.4914, 0.5086, 0.7139]], "relaxed_in": "vdW-DF3-opt2", "starting_structure": "a measured one from the Crystallography Open Database", "before_relaxation": {"space_group": "P6_3mc", "cell": {"a": 5.593, "c": 12.233}, "sites": [["Rb", "2b", "1/3", "2/3", 0], ["Sc", "2b", "1/3", "2/3", 0.31], ["Se", "2a", 0, 0, 0.346], ["Se", "2b", "1/3", "2/3", 0.6551], ["O", "6c", 0.1559, 0.8441, 0.4097], ["O", "6c", 0.4894, 0.5106, 0.7129]]}}, "measured": ["Measured at 298 K: a = 5.593 Å and c = 12.233 Å (Song and Ok, Inorganic Chemistry, 2015; COD 4342920). The relaxed volume is 1.6% smaller. In the measured cell, the relaxed fractional coordinates put every atom within 0.10 Å of its measured place. One Se atom's 3 nearest O in the measured crystal lie at a mean of 1.67 Å, and in the relaxed one the same atoms lie at a mean of 1.72 Å. Either the calculation or the measurement may be at fault, since published coordinates are often much less sure than the cell."], "notes_on_the_results": {"notes": ["Relaxed RbSc(SeO₃)₂: space group P6_3mc, 20 atoms in the primitive cell, 16.30 Å³ per atom, 3.92 g/cm³", "Neighbours: Rb has 9 O (6 at 2.99 and 3 at 3.05 Å) [3 more O at 3.71 Å]. Sc has 6 O (3 at 2.08 and 3 at 2.12 Å) [ScO₆ octahedron]. Se1 has 3 O at 1.74 Å [SeO₃ trigonal pyramid]. Se2 has 3 O at 1.72 Å [SeO₃ trigonal pyramid]. O1 has 1 Se at 1.74 Å, 1 Sc at 2.12 Å (Se–O–Sc 117°) and 2 Rb at 2.99 Å. O2 has 1 Se at 1.72 Å, 1 Sc at 2.08 Å (Se–O–Sc 171°) and 1 Rb at 3.05 Å. The shortest Rb–Sc distance is 3.70 Å.", "Formation energy: −1.880 eV per atom, from bcc Rb (space group Im-3m), hcp Sc (space group P6_3/mmc), trigonal Se (space group P3_121) and O₂ molecules.", "Magnetism: no moments survive from a start with parallel spins.", "Band gap (vdW-DF3-opt2): 4.12 eV, direct, at Γ. The valence bands are as high at a point near k = (0.08, 0.04, 0), to within 0.01 eV. Here k is in the reciprocal axes of the conventional cell."]}, "run_times": {"this_calculation": ["VASP, vdW-DF3-opt2 single point, 2 runs (20 atoms): 1.9 min (32 k-points, spin-polarised, light settings) and 2.0 min (81 k-points) on 32 vCPUs (AMD EPYC).", "The learned potential PET-OMat, finite-difference Hessian to precondition DFT's relaxation (20 atoms): 10 s on 4 vCPUs (AMD EPYC).", "VASP, vdW-DF3-opt2 relaxation (20 atoms, 32 k-points, 5 steps): 5.2 min on 32 vCPUs (AMD EPYC).", "VASP, vdW-DF3-opt2 single point with band energies (20 atoms, 32 k-points, bands at 50 k-points): 3.5 min on 32 vCPUs (AMD EPYC).", "Together these used 6.7 vCPU-hours."]}}